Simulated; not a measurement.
{"formula": "V6Cr2Al", "space_group": "C2/m", "property": "plasma frequency and Fermi velocity", "method": {"name": "r²SCAN", "program": "The DFT code and BoltzTraP2 26.3.1", "known_error": "In our tests on 28 metals, its plasma frequencies missed the measured ones by 13% in the median and were mostly too high, most of all in the magnets Fe and FeSn, at 1.7 and 2.6 times the measured."}, "notes": ["BoltzTraP2 interpolated the bands from 1760 irreducible k-points. The sums over the Fermi surface are at 300 K, without spin–orbit coupling. The plasma frequency is Drude's, unscreened. All electrons are taken to have one mean free path λ, which isn't calculated. Correlations that make electrons heavier are left out.", "These are the figures of the magnetic order that is given, and can change much with that order.", "The remaining notes are on the crystal's structure and ground state.", "r²SCAN puts the magnetic metals Cr, Fe and Co too low in energy beside many of their compounds, so one that has been made can seem unstable, most of all where that element is among its competing phases.", "r²SCAN can give a metal moments that are too large, or that the real one lacks, and can choose the wrong order."], "structure": {"cell": {"a": 12.33, "b": 4.213, "c": 4.952, "beta": 110.94}, "sites": [["V", "4i", 0.2247, 0, 0.104], ["V", "4i", 0.3367, 0, 0.6715], ["V", "4i", 0.4396, 0, 0.2333], ["Cr", "4i", 0.1138, 0, 0.5662], ["Al", "2a", 0, 0, 0]], "relaxed_in": "r²SCAN", "starting_structure": "a calculated one from the Alexandria database"}, "values": {"plasma_frequency_eV": 1.78, "rms_fermi_velocity_1e5_m_per_s": 1.37, "resistivity_times_mean_free_path_1e-16_ohm_m2": 23.9, "lowest_plasma_frequency_eV": 1.57, "highest_plasma_frequency_eV": 1.91, "resistivity_times_mean_free_path_along_best_axis_1e-16_ohm_m2": 21.7, "resistivity_times_mean_free_path_along_worst_axis_1e-16_ohm_m2": 29.0}, "ground_state": {"method": "r²SCAN", "program": "dft", "energy_above_hull_meV_per_atom": 98, "magnetic_order": "antiferromagnetic"}, "notes_on_the_results": {"notes": ["The plasma frequency is 1.91 eV at 5° from c, 1.83 along b and 1.57 at 5° from the normal to the bc plane, with a root mean square of 1.78. On their own k-mesh, these sums have 0.86 states per eV and atom at the Fermi level.", "The resistivity times λ is 21.7 × 10⁻¹⁶ Ω m² at 6° from c, 22.2 along b and 29.0 at 6° from the normal to the bc plane, with a harmonic mean of 23.9."]}, "run_times": {"this_property": ["r²SCAN single point with band energies, 11 runs (18 atoms, 400 k-points, spin-polarised): from 35 s (bands at 88 k-points) to 2.6 min (bands at 440 k-points) on 16 vCPUs, summing to 14 min.", "BoltzTraP2, band interpolation and Boltzmann transport, 4 runs (18 atoms, 24 bands): from 7 s (88 irreducible k-points) to 33 s (1,760 irreducible k-points) on 4 vCPUs (AMD EPYC), summing to 63 s.", "Together these used 3.9 vCPU-hours."]}}